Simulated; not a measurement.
{"formula": "Zn3BeTe4", "space_group": "P-43m", "property": "point defect", "of": {"defect": "Zn on Te's site"}, "method": {"name": "HSE06 supercell at one k-point, with the atoms held where r²SCAN+rVV10 left them after a search in PBEsol, and corrected for its size", "program": "VASP 6.6.1, with our DFT code for the band gap and the permittivities, and pydefect 0.10.1 for the correction"}, "notes": ["Charges from +2 to −4 were calculated, in a supercell of 48 atoms whose images lie 10.3 Å apart. There, at one mean-value k-point, away from Γ, VASP relaxed 21 defect structures with PBEsol, and then, with r²SCAN+rVV10, the best at each charge that the defect held. A relaxation stops, often at its first step in the second functional, once it is predicted to gain under 4 meV more in the first or 8 meV in the second, and that gain is counted. One that runs out of steps may have up to 50 meV left. The size correction (after Kumagai and Oba) uses a static permittivity of 9.8.", "Only the nearest neighbours are listed, so longer bonds may be left out.", "The remaining notes are on the crystal's structure and ground state.", "The gap in r²SCAN+rVV10 is typically 20 to 30% too narrow, by our tests.", "With spin–orbit coupling a gap in r²SCAN+rVV10 is usually too narrow, so it needn't be nearer the real one than the gap without."], "caution": "Some of these results are doubtful; see the notes after them.", "structure": {"cell": {"a": 5.972}, "sites": [["Zn", "3c", 0, 0.5, 0.5], ["Be", "1a", 0, 0, 0], ["Te", "4e", 0.2393, 0.2393, 0.2393]], "relaxed_in": "r²SCAN+rVV10", "starting_structure": "a calculated one, made by putting other elements into a structure from the Materials Project or the Crystallography Open Database and relaxing it with the learned potential PET-OMat"}, "values": {"host_band_gap_eV": 2.78, "stable_charges": [2, 1, 0, -1, -2], "transition_levels": [{"charges": "+2/+1", "above_valence_band_eV": 0.76, "below_conduction_band_eV": 2.01}, {"charges": "+1/0", "above_valence_band_eV": 0.94, "below_conduction_band_eV": 1.83}, {"charges": "0/-1", "above_valence_band_eV": 1.5, "below_conduction_band_eV": 1.27}, {"charges": "-1/-2", "above_valence_band_eV": 1.99, "below_conduction_band_eV": 0.79}]}, "ground_state": {"method": "r²SCAN+rVV10", "program": "our DFT code", "energy_above_hull_meV_per_atom": 12, "magnetic_order": "none"}, "notes_on_the_results": {"notes": ["VASP then ran HSE06 on six of the defect's structures and on the perfect cell, with the atoms held. Those are the states that were stable in r²SCAN or might become so, and the hybrid hasn't tested any other charge. The valence-band top is the perfect cell's highest level, moved by r²SCAN's step from its k-point to the true top, and the gap of 2.8 eV is HSE06's by our DFT code. These values leave out spin–orbit coupling, which narrows the ground state's gap by 0.28 eV.", "As the Fermi level rises through the gap, the defect's charge goes from +2 to +1, then 0, then −1, then −2. (+2/+1) lies 0.76 eV above the valence-band top and 2.01 eV below the conduction-band bottom. (+1/0) lies 0.94 eV above the valence-band top and 1.83 eV below the conduction-band bottom. (0/−1) lies 1.50 eV above the valence-band top and 1.27 eV below the conduction-band bottom. (−1/−2) lies 1.99 eV above the valence-band top and 0.79 eV below the conduction-band bottom.", "Counting from the valence-band top, the study from r²SCAN+rVV10's energies, in the same gap, has (+2/+1) at 0.58 eV; (+1/0) at 0.77 eV; (0/−1) at 1.35 eV; (−1/−2) at 1.86 eV.", "At a charge of −2, it has 1 Be at 2.18 Å and 3 Zn at 2.41 to 2.48 Å, where Te had 1 Be at 2.48 Å and 3 Zn at 2.63 Å, and lies 0.6 Å off the site, and one Zn atom has moved 1.3 Å towards the defect's site. At a charge of −1, with one unpaired electron and 67% of the atoms' spin on two Zn and one Be, it has 1 Be at 2.26 Å and 3 Zn at 2.44 to 2.56 Å, where Te had 1 Be at 2.48 Å and 3 Zn at 2.63 Å, and lies 0.5 Å off the site, and 2 Zn atoms have moved 0.8 to 0.9 Å off their sites. At a charge of 0, it has 1 Be at 2.31 Å and 3 Zn at 2.56 to 2.70 Å, where Te had 1 Be at 2.48 Å and 3 Zn at 2.63 Å, and lies 0.4 Å off the site, and 2 Zn atoms have moved 0.8 to 0.9 Å off their sites. At a charge of +1, with one unpaired electron and 53% of the atoms' spin on one Be and one Zn, it has 1 Be at 2.34 Å and 2 Zn at 2.60 to 2.66 Å, where Te had 1 Be at 2.48 Å and 3 Zn at 2.63 Å (of which 1 Zn is now 3.55 Å away), and lies 0.5 Å off the site. At a charge of +2, it has 1 Be at 2.57 Å and 2 Zn at 2.85 Å, where Te had 1 Be at 2.48 Å and 3 Zn at 2.63 Å (of which 1 Zn is now 3.90 Å away), and lies 0.8 Å off the site.", "The charge +1 is stable by only 0.09 eV, which is within this method's error, so it may not be stable at all. HSE06 often makes so wide a gap too narrow, by a few tenths of an eV or, in the widest, by over 2 eV, so levels may lie further from one edge or both than is given, and one just inside the true gap may be missed."], "on_the_method": {"known_error": "This sort of defect wasn't checked systematically, but donors' levels deeper than 0.1 eV were 0.3 eV from measured ones on average, and anion vacancies' 0.5 eV."}}, "run_times": {"this_property": ["Our DFT code, r²SCAN single point, 2 runs (8 atoms): 6 s (54 k-points) and 8 s (256 k-points) on 4 vCPUs (AMD EPYC).", "Our DFT code, r²SCAN single point with band energies, 2 runs (8 atoms, 54 k-points): 5 s (bands at 4 k-points) and 8 s (bands at 19 k-points) on 4 vCPUs (AMD EPYC).", "Our DFT code, HSE06 single point (8 atoms, 54 k-points): 18 s on 16 vCPUs (AMD EPYC).", "Our DFT code, r²SCAN single point with band energies (8 atoms, 5×5×5 k-mesh, bands at 4 k-points): 9 s on 4 vCPUs (AMD EPYC).", "Our DFT code, r²SCAN DFPT Γ-point phonons, permittivity and Born charges with their ground state (8 atoms, 5×5×5 k-mesh, further k-points of its own for the field's response): 93 s on 4 vCPUs (Intel Xeon Platinum 8124M).", "pydefect, finite-size charge corrections, 34 runs: 2 to 3 s each on 4 vCPUs, summing to 82 s.", "Its runs, timed or not, include those on the perfect crystal, and the semilocal search for the defect's structures."]}}